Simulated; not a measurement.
{"formula": "Ca2TiPt4Ga3", "space_group": "P-4m2", "property": "electric field gradients and quadrupole couplings", "method": {"name": "r²SCAN", "program": "dft", "known_error": "These runs use the DFT code's usual PAW data, as the ground state did."}, "notes": ["The gradients are for atoms at rest. Vzz is the tensor's principal value of largest size. A coupling is the size of eQVzz/h, for the isotope's tabulated quadrupole moment Q (Stone, IAEA, INDC(NDS)-0833, 2021). A site's number counts its element's sites in the structure's order.", "Spin–orbit coupling is left out, which can move the gradients at and beside Pt. In our tests it moved some heavy elements' by next to nothing, and Bi's in Bi₂Se₃ by over half.", "The gradients are those of the magnetic state, whose order, uneven filling of the orbitals or slight distortion can give a site a gradient or an asymmetry that the structure's symmetry forbids. Where it makes a site's atoms differ, the largest is given. An NQR line leaves out the hyperfine field of that order, which would split it."], "caution": "Some of these results are doubtful; see the notes after them.", "values": {"sites": {"Ca": {"Vzz_1e21_V_per_m2": 1.07, "asymmetry": 0.15, "isotope": "43Ca", "quadrupole_coupling_size_MHz": 1.06, "highest_NQR_line_MHz": 0.226}, "Ti": {"Vzz_1e21_V_per_m2": 1.14, "asymmetry": 0.0, "isotope": "49Ti", "quadrupole_coupling_size_MHz": 6.79, "highest_NQR_line_MHz": 1.46}, "Pt1": {"Vzz_1e21_V_per_m2": 13.7, "asymmetry": 0.0, "Vzz_axis": "along c"}, "Pt2": {"Vzz_1e21_V_per_m2": 12.5, "asymmetry": 0.0, "Vzz_axis": "along c"}, "Pt3": {"Vzz_1e21_V_per_m2": 29.3, "asymmetry": 0.46, "Vzz_axis": "at right angles to c"}, "Ga1": {"Vzz_1e21_V_per_m2": 0.41, "asymmetry": 0.0, "isotope": "69Ga", "quadrupole_coupling_size_MHz": 1.7, "highest_NQR_line_MHz": 0.85}, "Ga2": {"Vzz_1e21_V_per_m2": -6.32, "asymmetry": 0.01, "isotope": "69Ga", "quadrupole_coupling_size_MHz": 26.1, "highest_NQR_line_MHz": 13.1}}}, "structure": {"cell": {"a": 4.108, "c": 11.075}, "sites": [["Ca", "2g", 0, 0.5, 0.2572], ["Ti", "1a", 0, 0, 0], ["Pt", "1c", 0.5, 0.5, 0.5], ["Pt", "1d", 0, 0, 0.5], ["Pt", "2g", 0, 0.5, 0.8587], ["Ga", "1b", 0.5, 0.5, 0], ["Ga", "2g", 0, 0.5, 0.6327]], "relaxed_in": "r²SCAN", "starting_structure": "a calculated one from the Alexandria database"}, "ground_state": {"method": "r²SCAN", "program": "dft", "energy_above_hull_meV_per_atom": 23, "magnetic_order": "antiferromagnetic"}, "notes_on_the_results": {"notes": ["At Pt2, a coarser mesh of k-points changes the gradient by 5%.", "By Löwdin's projections in the DFT code, Pt1's d orbitals hold 9.00 electrons, and dxy + dx²−y² − (dxz + dyz)/2 − dz² is −0.09, with z along the axis of Vzz; Pt2's d orbitals hold 9.00 electrons, and dxy + dx²−y² − (dxz + dyz)/2 − dz² is −0.08, with z along the axis of Vzz; Pt3's d orbitals hold 8.98 electrons, and dxy + dx²−y² − (dxz + dyz)/2 − dz² is +0.01, with z along the axis of Vzz. These counts move charge from anions to cations, so they compare only between sites with like neighbours, and to about 0.03 electron. A positive imbalance makes Vzz more positive, but uneven p orbitals, which aren't counted, often outweigh it.", "The gradient at Pt1, Pt2 and Pt3 is what is left of large parts that cancel.", "At Ca, Ti, Ga1 and Ga2, a coarser mesh of k-points may change the gradient by up to a quarter, or by 0.04 × 10²¹ V/m² where it is small.", "We haven't compared a gradient at Pt1, Pt2 and Pt3 with measurement, so the known error doesn't cover it.", "The remaining notes are on the crystal's structure and ground state.", "DFT often gives a metal weak moments that the real one lacks, so this one's may not be real."]}, "run_times": {"this_property": ["r²SCAN single point with electric field gradients (20 atoms, 512 k-points, spin-polarised): 4.2 min on 16 vCPUs (Intel Xeon).", "r²SCAN single point with electric field gradients on a coarser k-mesh as a check (20 atoms, 243 k-points, spin-polarised): 4.5 min on 4 vCPUs (Intel Xeon).", "r²SCAN single point (20 atoms, 243 k-points, spin-polarised): 2.0 min on 16 vCPUs (AMD EPYC).", "Together these used 2.0 vCPU-hours."]}}